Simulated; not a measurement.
{"property": "energy of a planar fault", "host": "GaP", "host_structure": "wurtzite", "fault": "extrinsic stacking fault on (0 0 0 1)", "series": ["The extrinsic stacking fault on (0 0 0 1) in wurtzite crystals", "Planar faults in wurtzite GaP"], "definition": "The energy is the excess over the perfect crystal, for each unit of the fault's area. A negative energy means that the faulted crystal lies below the perfect one.", "method": "r²SCAN, with plane waves and PAW, in a periodic cell of 34 atoms with no vacuum, and one fault in its 54 Å. The stacking defines the structure, so none was searched for. The atoms and the cell relaxed along the normal, keeping the threefold symmetry. The plane waves faded out smoothly about a cutoff of 360 eV, with Gaussian smearing of 0.01 eV, and energies are taken to zero width. It was relaxed on 7×7×1 k-points, and its energy is on 12×12×1. The DFT code's search for lower electronic states ran on each final structure, and included magnetic ones. HSE06, PBEsol and LDA repeated it as single points on r²SCAN's structures, at 300, 300 and 300 eV. The structures were scaled by 0.997 for PBEsol and 0.989 for LDA, which brings the pure host to that functional's own volume. HSE06 took the coarser mesh, and its energies add r²SCAN's change from that to the finer one. TASK gave band edges alone. There is no spin–orbit coupling, and no vibration or temperature. Neighbours are listed out to 2.88 Å, or to 1.22 times the nearest one's distance if that is more.", "known_errors": "Against measured intrinsic, I2 and single Shockley faults in 20 semiconductors, the median error was 10% (6 mJ/m²) in r²SCAN, 11% in HSE06, 18% in PBEsol and 29% in LDA. r²SCAN missed by a factor of 1.7 to 4.6 in ZnO, where it was low, and in GaN, InN, BeO, ZnS and ZnSe, where it was high. Other stackings' energies weren't checked. Cells half as long again moved 14 faults' energies by 1.2 mJ/m² (0.5%) on average, and at most by 9 (2.5%).", "fault_energy_mJ_per_m2": {"r2SCAN": -76.4, "HSE06": -64.3, "PBEsol": -66.1, "LDA": -71.8}, "agreement": "The methods agree on the sign. They span 12.1, or 17% of their mean size.", "band_edges": {"about": "These are one-electron levels of the repeated cell, with no exciton. Each shift is from the perfect crystal's edge, aligned by the atoms' potentials midway between faults, and a narrowing over the gap means that the bands overlap. r²SCAN looked for the edges at the crystal's valleys and along lines of the plane's zone, and the other functionals took its best k-points, which are in the cell's first two reciprocal vectors. A share is a level's within 9 Å of a fault's middle, where 35% of the atoms lie. A level that the fault binds weakly or repels depends on the faults' spacing, and on the field that their steps of potential leave between them. A shift away from the gap comes from the repetition, and a lone fault has none. Against 12 measured falls of an exciton's energy at stacking faults, HSE06's narrowing had a median error of 23% (0.03 eV). It was within 15% for six of seven faults in 4H-SiC and 78% too large for the (4,1) fault, and 31 to 52% too small in GaN, ZnO and GaAs. Other boundaries' levels weren't checked. Cells half as long again moved five narrowings by 0.02 eV (14%) on average, and more than doubled 3C-SiC's, which is polar.", "HSE06": {"perfect_gap_eV": 2.179, "narrowing_eV": -0.008, "last_filled_level": {"shift_eV": -0.01, "share_near_a_fault": 0.15, "k_in_the_plane": [0.0, 0.0]}, "first_empty_level": {"shift_eV": -0.002, "share_near_a_fault": 0.73, "k_in_the_plane": [0.425, 0.0]}}, "r2SCAN": {"perfect_gap_eV": 1.741, "narrowing_eV": -0.016, "last_filled_level": {"shift_eV": -0.009, "share_near_a_fault": 0.16, "k_in_the_plane": [0.0, 0.0]}, "first_empty_level": {"shift_eV": 0.007, "share_near_a_fault": 0.68, "k_in_the_plane": [0.425, 0.0]}}, "TASK": {"perfect_gap_eV": 2.332, "narrowing_eV": 0.017, "last_filled_level": {"shift_eV": -0.009, "share_near_a_fault": 0.17, "k_in_the_plane": [0.0, 0.0]}, "first_empty_level": {"shift_eV": -0.026, "share_near_a_fault": 0.77, "k_in_the_plane": [0.425, 0.0]}}, "agreement_on_the_narrowing": "The methods disagree on the sign. They span 0.033, or 241% of their mean size."}, "rise_in_an_electron's_potential_energy_across_the_fault_towards_the_cation_face_eV": {"r2SCAN": 0.011, "HSE06": -0.001, "PBEsol": 0.015, "LDA": 0.024}, "at_the_fault_r2SCAN": {"energy_for_each_cell_of_the_plane_meV": -61.0, "area_of_that_cell_ang2": 12.79, "on_the_coarser_mesh_mJ_per_m2": -76.5, "expansion_along_the_normal_ang": -0.05, "before_relaxing_mJ_per_m2": -73.5, "layers_by_cubic_or_hexagonal_stacking": "hhhhhhhccchhhhhhh", "nearest_inequivalent_atoms": [{"element": "P", "height_ang": -5.13, "stacking": "hexagonal", "neighbours_ang": "3 Ga at 2.356, 1 Ga at 2.370", "bader_charge_e": -0.93}, {"element": "Ga", "height_ang": -4.33, "stacking": "cubic", "neighbours_ang": "4 P at 2.357", "bader_charge_e": 0.93}, {"element": "P", "height_ang": -1.97, "stacking": "cubic", "neighbours_ang": "4 Ga at 2.356", "bader_charge_e": -0.92}, {"element": "Ga", "height_ang": -1.18, "stacking": "cubic", "neighbours_ang": "3 P at 2.355, 1 P at 2.360", "bader_charge_e": 0.92}, {"element": "P", "height_ang": 1.18, "stacking": "cubic", "neighbours_ang": "3 Ga at 2.355, 1 Ga at 2.360", "bader_charge_e": -0.92}, {"element": "Ga", "height_ang": 1.97, "stacking": "cubic", "neighbours_ang": "4 P at 2.356", "bader_charge_e": 0.92}, {"element": "P", "height_ang": 4.33, "stacking": "cubic", "neighbours_ang": "4 Ga at 2.357", "bader_charge_e": -0.93}, {"element": "Ga", "height_ang": 5.13, "stacking": "hexagonal", "neighbours_ang": "3 P at 2.357, 1 P at 2.370", "bader_charge_e": 0.92}]}, "perfect_crystal_r2SCAN": {"space_group": "P6_3mc (186)", "unstrained_cell_to_which_the_indices_refer": {"a_ang": 3.842, "b_ang": 3.842, "c_ang": 6.338, "alpha": 90.0, "beta": 90.0, "gamma": 120.0}, "bulk_modulus_at_fixed_shape_and_sites_GPa": 88, "unstrained_gap_eV": 1.74, "atoms": [{"element": "P", "neighbours_ang": "3 Ga at 2.358, 1 Ga at 2.369", "bader_charge_e": -0.93}, {"element": "Ga", "neighbours_ang": "3 P at 2.358, 1 P at 2.369", "bader_charge_e": 0.93}]}, "structure_r2SCAN": {"space_group": "P3m1 (156)", "cell_ang": [[3.842, 0.0, 0.0], [1.921, 3.328, 0.0], [0.0, 0.0, 53.821]], "atoms_ang": ["Ga 0.000 0.000 0.025", "P 0.000 0.000 2.394", "Ga 1.921 1.109 3.194", "P 1.921 1.109 5.563", "Ga 0.000 0.000 6.363", "P 0.000 0.000 8.732", "Ga 1.921 1.109 9.532", "P 1.921 1.109 11.901", "Ga 0.000 0.000 12.701", "P 0.000 0.000 15.071", "Ga 1.921 1.109 15.870", "P 1.921 1.109 18.239", "Ga 0.000 0.000 19.039", "P 0.000 0.000 21.409", "Ga 1.921 1.109 22.204", "P 1.921 1.109 24.563", "Ga 3.842 2.218 25.355", "P 3.842 2.218 27.715", "Ga 0.000 0.000 28.506", "P 0.000 0.000 30.865", "Ga 1.921 1.109 31.663", "P 1.921 1.109 34.033", "Ga 0.000 0.000 34.833", "P 0.000 0.000 37.202", "Ga 1.921 1.109 38.002", "P 1.921 1.109 40.371", "Ga 0.000 0.000 41.171", "P 0.000 0.000 43.540", "Ga 1.921 1.109 44.340", "P 1.921 1.109 46.709", "Ga 0.000 0.000 47.509", "P 0.000 0.000 49.878", "Ga 1.921 1.109 50.678", "P 1.921 1.109 53.047"]}, "run_times": ["r²SCAN relaxation of the perfect crystal, in the DFT code (4 atoms): 10 s on 8 vCPUs (AMD EPYC).", "r²SCAN relaxation of a fault, with single points of it and of the perfect crystal, in the DFT code (34 atoms): 108 s on 16 vCPUs (AMD EPYC 9755).", "HSE06 single points on r²SCAN's structures, in the DFT code (34 atoms): 683 s on 16 vCPUs (Intel Xeon).", "PBEsol search for the perfect crystal's volume, in the DFT code (4 atoms): 21 s on 8 vCPUs (Intel Xeon).", "PBEsol single points on r²SCAN's structures, in the DFT code (34 atoms): 36 s on 16 vCPUs (AMD EPYC).", "LDA search for the perfect crystal's volume, in the DFT code (4 atoms): 18 s on 8 vCPUs (Intel Xeon).", "LDA single points on r²SCAN's structures, in the DFT code (34 atoms): 45 s on 16 vCPUs (Intel Xeon).", "TASK single points on r²SCAN's structures, in the DFT code (34 atoms): 80 s on 16 vCPUs (AMD EPYC)."]}